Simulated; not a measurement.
{"reaction": "Mg(dmap)2 → Mg(dmap) + dmap", "what": "Loss of dmap from bis(1-dimethylamino-2-propoxo)magnesium as a radical, in the gas", "ligands": {"dmap": "1-dimethylamino-2-propoxo"}, "about": "Each species is calculated as one uncharged molecule in vacuum, in its lowest form found, whatever its form in a real solid, liquid or vapour. Molecules are chosen to fill series, and some have never been made.", "series": ["Loss of dmap from M(dmap)2 as a radical, in the gas", "Loss of X from MgX2 as a radical, in the gas"], "method": {"program": "The DFT code, in Gaussian basis sets, with all electrons and scalar relativity (X2C).", "structures": "Shapes, conformers and spins were searched with the learned potential OrbMol-v2. The lowest few of each spin were then relaxed in PBE0-D3(BJ), which also gave the harmonic vibrations. That used x2c-TZVPPall on C and H, and the energies' basis on other atoms.", "energies": "Single points on those structures, each with a search for lower electronic states, in x2c-TZVPPall (quadruple zeta from K on) with added diffuse functions, and with no counterpoise correction. Open shells are unrestricted, and so is a singlet where that lowers it. Each species has the spin that is lowest in ωB97M-V, which is the main method. ωB97M(2) is a double hybrid.", "CCSD(T)": "On restricted Hartree–Fock orbitals, in x2c-TZVPPall, plus MP2's change on going to x2c-QZVPPall with added diffuse functions. Hf to Hg instead have cc-pwCVTZ-PP and cc-pwCVQZ-PP, with core potentials. The valence is correlated, with any shells just under it, and the rest is frozen. It isn't extrapolated to a complete basis.", "thermal_terms": "An ideal gas at 1 bar, of rigid rotors with PBE0-D3(BJ)'s unscaled harmonic vibrations. The entropy of modes under about 100 cm⁻¹ is damped by Grimme's formula. Only one conformer counts, so entropies and free energies of floppy molecules are rough. All the methods share these terms, and the spin–orbit shift.", "charges_and_bond_orders": "Intrinsic charges and spin populations come from the DFT code's own form of intrinsic atomic orbitals, and bond orders are Wiberg–Mayer indices in similar orbitals.", "spin_orbit_coupling": "Only degenerate radicals' first-order lowering is counted, from their PBE0 orbitals, or for a free atom from the DFT code's built-in PBE atom."}, "check_against_measurements": "This reaction counts as unchecked, as the check had too few cases like it. On 36 measured main-group bond enthalpies (nearly all to H, halogens or alkyls, and none of them to Ga or In), ωB97M-V is off by a mean of 10 kJ/mol (3.1%), and passes the marks that were set beforehand.", "check_of_the_search": "Of 139 random reactions that were searched again, with 2.5 times the effort and other random starts, 0 of 263 species and 2 of 32 saddles came out over 4 kJ/mol lower. The largest fall in a barrier was 41 kJ/mol (13%). The reaction enthalpies moved by a mean of 0.1 kJ/mol (0.04%). That leaves out 1 whose repeat hadn't ended.", "products_less_reactants": {"enthalpy_at_298_K_kJ_per_mol": {"ωB97M-V": 499.8, "PBE0-D3(BJ)": 459.3, "r²SCAN-D4": 445.5, "ωB97M(2)": 487.0, "CCSD(T)": 508.9}, "agreement": "The 5 values agree on its sign. They span 63 kJ/mol, or 13% of ωB97M-V's.", "its_parts_kJ_per_mol": {"ωB97M-V electronic energy": 510.4, "spin–orbit shift": 0.0, "PBE0-D3(BJ) zero-point energy": -11.5, "heating to 298 K": 0.9}, "PBE0-D3(BJ)_entropy_at_298_K_J_per_mol_K": 221, "ωB97M-V_Gibbs_energy_at_1_bar_kJ_per_mol": {"298 K": 434, "500 K": 387, "700 K": 340}, "D3(BJ)_dispersion's_part_of_PBE0's_value_kJ_per_mol": 23.6}, "the_broken_bond_in_PBE0-D3(BJ)": {"ligand": "dmap", "binds": "by 2 of its 2 possible donor atoms", "distances_Å": {"Mg–O": 1.879, "Mg–N": 2.173}, "sum_of_those_bonds'_orders": 0.35, "ligand's_intrinsic_charge_e": -0.82, "ligand's_Bader_charge_e": -0.86, "electronic_energy_to_part_the_unrelaxed_fragments_kJ_per_mol": 508, "their_relaxation_afterwards_kJ_per_mol": {"the rest": -2, "the ligand": -37}}, "ceilings_on_the_rate": {"method": "A rough ceiling, as no path was searched: the equilibrium constant, times the rate at which the two products would rejoin if every collision of hard spheres 5 Å across did so, and at most kT/h. A barrier to rejoining, a change of spin or the need to line up makes the real rate lower, perhaps by powers of ten. It's the forward rate alone, in the high-pressure limit, so a small molecule at a reactor's pressure can be far slower, and a surface far faster. The rates aren't checked against measurements, and an error of 10 kJ/mol changes one 8-fold at 300 °C. The methods share their entropies, whose error can be tenfold too, and isn't in the spread.", "200 °C": {"log10_of_the_rate_per_s": {"ωB97M-V": -33.7, "PBE0-D3(BJ)": -29.2, "r²SCAN-D4": -27.7, "ωB97M(2)": -32.3, "CCSD(T)": -34.7}, "spread_across_methods_in_powers_of_ten": 7.0, "in_ωB97M-V": {"set_by": "the products' parting", "ΔH_kJ_per_mol": 498, "log10_of_the_prefactor_of_exp(−ΔH/RT)_per_s": 21.3}}, "300 °C": {"log10_of_the_rate_per_s": {"ωB97M-V": -24.0, "PBE0-D3(BJ)": -20.3, "r²SCAN-D4": -19.1, "ωB97M(2)": -22.8, "CCSD(T)": -24.8}, "spread_across_methods_in_powers_of_ten": 5.8, "in_ωB97M-V": {"set_by": "the products' parting", "ΔH_kJ_per_mol": 497, "log10_of_the_prefactor_of_exp(−ΔH/RT)_per_s": 21.3}}, "400 °C": {"log10_of_the_rate_per_s": {"ωB97M-V": -17.2, "PBE0-D3(BJ)": -14.1, "r²SCAN-D4": -13.0, "ωB97M(2)": -16.2, "CCSD(T)": -17.9}, "spread_across_methods_in_powers_of_ten": 4.9, "in_ωB97M-V": {"set_by": "the products' parting", "ΔH_kJ_per_mol": 496, "log10_of_the_prefactor_of_exp(−ΔH/RT)_per_s": 21.3}}}, "species": [{"species": "Mg(dmap)2", "name": "bis(1-dimethylamino-2-propoxo)magnesium", "formula": "C10H24MgN2O2", "spin": "singlet", "starts_relaxed": {"by the learned potential": 32, "by DFT, until clearly higher": 2}, "in_PBE0-D3(BJ)": {"bonds_to_the_centre": [{"ligand": "dmap", "count": 2, "binds": "by 2 of its 2 possible donor atoms", "distances_Å": {"Mg–O": 1.879, "Mg–N": 2.172}, "sum_of_those_bonds'_orders": 0.35, "ligand's_intrinsic_charge_e": -0.82}], "angles_degrees": {"N–Mg–N": [120], "N–Mg–O": [85, 110], "O–Mg–O": [150]}, "centre's_charge_e": {"intrinsic": 1.64, "Bader": 1.73}, "dipole_moment_D": 4.11, "highest_filled_level_eV": -6.13, "orbital_gap_eV": 5.74, "zero_point_energy_kJ_per_mol": 905.1, "entropy_at_298_K_J_per_mol_K": 568, "strongest_harmonic_infrared_bands_[cm⁻¹,km/mol]": [[697, 142], [1180, 196], [2877, 193], [3003, 230], [3105, 117]], "atoms_Å": "Mg 0.000 0.000 0.000; O -1.331 1.154 0.655; C -1.894 0.810 1.860; C -3.370 1.173 1.921; C -1.740 -0.698 2.123; N -0.386 -1.163 1.793; C -0.316 -2.612 1.699; C 0.601 -0.680 2.756; H -1.401 1.344 2.697; H -3.486 2.246 1.767; H -3.913 0.657 1.124; H -3.821 0.908 2.882; H -1.999 -0.962 3.160; H -2.430 -1.229 1.459; H -1.047 -2.972 0.973; H 0.681 -2.909 1.370; H -0.527 -3.093 2.664; H 0.561 0.407 2.817; H 1.599 -0.973 2.427; H 0.414 -1.092 3.757; O 1.763 -0.279 -0.587; C 1.910 -0.780 -1.858; C 3.101 -1.720 -1.964; C 0.641 -1.531 -2.297; N -0.573 -0.782 -1.945; C -1.766 -1.608 -2.028; C -0.734 0.408 -2.778; H 2.082 0.035 -2.590; H 2.976 -2.558 -1.272; H 3.226 -2.116 -2.977; H 4.010 -1.187 -1.685; H 0.655 -1.766 -3.372; H 0.601 -2.478 -1.747; H -1.958 -1.944 -3.057; H -2.629 -1.039 -1.679; H -1.650 -2.491 -1.398; H 0.153 1.037 -2.706; H -1.594 0.980 -2.429; H -0.883 0.138 -3.832"}}, {"species": "Mg(dmap)", "name": "(1-dimethylamino-2-propoxo)magnesium", "formula": "C5H12MgNO", "spin": "doublet", "⟨S²⟩_in_ωB97M-V": 0.751, "starts_relaxed": {"by the learned potential": 24, "by DFT, until clearly higher": 1}, "in_PBE0-D3(BJ)": {"bonds_to_the_centre": [{"ligand": "dmap", "count": 1, "binds": "by 2 of its 2 possible donor atoms", "distances_Å": {"Mg–O": 1.87, "Mg–N": 2.24}, "sum_of_those_bonds'_orders": 0.34, "ligand's_intrinsic_charge_e": -0.89}], "angles_degrees": {"N–Mg–O": [84]}, "centre's_charge_e": {"intrinsic": 0.89, "Bader": 0.91}, "centre's_intrinsic_spin_population": 0.87, "dipole_moment_D": 4.33, "highest_filled_level_eV": -4.34, "orbital_gap_eV": 2.83, "zero_point_energy_kJ_per_mol": 452.1, "entropy_at_298_K_J_per_mol_K": 405, "strongest_harmonic_infrared_bands_[cm⁻¹,km/mol]": [[630, 59], [1178, 84], [1495, 49], [2891, 74], [3006, 107]], "atoms_Å": "Mg 0.000 0.000 0.000; O -0.172 0.408 -1.816; C 0.510 -0.372 -2.723; C 1.083 0.455 -3.863; C 1.650 -1.131 -2.030; N 1.211 -1.726 -0.758; C 0.287 -2.833 -0.986; C 2.348 -2.179 0.030; H -0.164 -1.123 -3.179; H 0.273 0.975 -4.375; H 1.771 1.207 -3.469; H 1.615 -0.164 -4.592; H 2.440 -0.412 -1.790; H 2.082 -1.904 -2.682; H -0.586 -2.484 -1.537; H 0.764 -3.637 -1.561; H -0.042 -3.238 -0.028; H 2.908 -2.969 -0.488; H 2.002 -2.568 0.988; H 3.022 -1.343 0.220"}}, {"species": "dmap", "name": "1-dimethylamino-2-propoxyl radical", "formula": "C5H12NO", "smiles": "C[C@H]([O])CN(C)C", "spin": "doublet", "⟨S²⟩_in_ωB97M-V": 0.758}], "run_times": ["search over shapes, conformers and spins, with the learned potential OrbMol-v2, 3 runs (19 to 39 atoms): 47 to 312 s each on 4 vCPUs (AMD EPYC).", "PBE0-D3(BJ) relaxations and vibrations, in the DFT code (39 atoms): 452 s on 16 vCPUs (AMD EPYC).", "single points in four functionals, with PBE0's charges and bond orders, in the DFT code (39 atoms): 299 s on 16 vCPUs (AMD EPYC).", "PBE0-D3(BJ) relaxations and vibrations, in the DFT code, 2 runs (19 to 20 atoms): 68 to 161 s each on 8 vCPUs (AMD EPYC).", "single points in four functionals, with PBE0's charges and bond orders, in the DFT code, 2 runs (19 to 20 atoms): 81 to 87 s each on 8 vCPUs (AMD EPYC).", "CCSD(T) in a triple-zeta basis, and MP2 in a quadruple-zeta one, in the DFT code (39 atoms): 88 s on one H200.", "CCSD(T) in a triple-zeta basis, and MP2 in a quadruple-zeta one, in the DFT code, in which at least one calculation stopped for want of memory, 2 runs (19 to 20 atoms): 91 to 292 s each on 16 vCPUs (AMD EPYC, Intel Xeon).", "CCSD(T) in a triple-zeta basis, and MP2 in a quadruple-zeta one, in the DFT code, 2 runs (19 to 20 atoms): 592 to 1,217 s each on 32 vCPUs (AMD EPYC).", "PBE0-D3(BJ) single points of the two unrelaxed fragments, in the DFT code (19 atoms): 17 s on 16 vCPUs (AMD EPYC)."]}